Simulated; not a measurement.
{"formula": "CoIrSb2", "space_group": "P-3m1", "property": "band gap", "method": {"name": "HSE06, without phonons or spin–orbit coupling", "program": "dft", "known_error": "In our tests HSE06 closed several narrow gaps, of up to 0.3 eV, and an optical one of 0.75 eV. A zero can also be false where the real crystal has a lower symmetry."}, "notes": ["The run keeps the crystal's symmetry, so it could miss a gap that needs orbitals or charges to order.", "The remaining notes are on the crystal's structure and ground state.", "r²SCAN puts the magnetic metals Cr, Fe and Co too low in energy beside many of their compounds, so one that has been made can seem unstable, most of all where that element is among its competing phases."], "caution": "Some of these results are doubtful; see the notes after them.", "values": {"band_gap_eV": 0.0, "sizes_of_the_largest_moments_within_atomic_spheres_μB": {"Co": 1.8}}, "structure": {"cell": {"a": 3.964, "c": 5.335}, "sites": [["Co", "1a", 0, 0, 0], ["Ir", "1b", 0, 0, 0.5], ["Sb", "2d", "1/3", "2/3", 0.2368]], "relaxed_in": "r²SCAN", "starting_structure": "a calculated one from the Alexandria database"}, "ground_state": {"method": "r²SCAN", "program": "dft", "energy_above_hull_meV_per_atom": 179, "band_gap_eV": 0.0, "band_gap_with_spin_orbit_eV": 0.0, "magnetic_order": "antiferromagnetic"}, "notes_on_the_results": {"notes": ["The moments change markedly in HSE06: one on Co is 1.80 μB, against 0.70 μB in r²SCAN.", "In a metal a hybrid usually overstates the moments of d electrons, so the larger moment needn't be the right one.", "The remaining notes are on the crystal's structure and ground state.", "Only some starts reach its moments, and DFT often gives such a metal moments that the real one lacks, so this one's may not be real."]}, "run_times": {"this_property": ["HSE06 single point with band energies (8 atoms, 96 k-points, bands at 10 k-points, spin-polarised): 90 s on 16 vCPUs (Intel Xeon).", "HSE06 single point (8 atoms, 96 k-points, spin-polarised): 40 s on 16 vCPUs (AMD EPYC).", "Together these used 35 vCPU-minutes."]}}